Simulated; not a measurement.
{"formula": "Rb2EuI4", "space_group": "Pbam", "property": "band gap", "method": {"name": "HSE06, without phonons or spin–orbit coupling, but for the values that name the coupling", "program": "our DFT code", "known_error": "In our tests on three rock-salt chalcogenides of divalent europium, HSE06's gap was 1 to 1.5 eV narrower than the measured one, and we have no test on its other compounds."}, "notes": ["With divalent europium this gap depends on the code: VASP's is usually about 0.3 eV narrower than our DFT code's.", "That is with the moments along c, and is only an estimate, since a magnet's band edges may be other states in the two methods.", "The remaining notes are on the crystal's structure and ground state.", "r²SCAN can make the volume of a compound of divalent Eu 5% too small.", "r²SCAN puts europium's filled 4f states too high, so the real gap may be much wider than r²SCAN's.", "r²SCAN+rVV10 can choose the wrong magnetic order, or give one to a crystal that really has none."], "caution": "The crystal's structure or ground state is in some doubt; see the notes after the results.", "structure": {"cell": {"a": 9.085, "b": 14.446, "c": 4.954}, "sites": [["Rb", "4g", 0.0866, 0.3214, 0], ["Eu", "2b", 0, 0, 0.5], ["I", "4g", 0.2254, 0.053, 0], ["I", "4h", 0.1312, 0.7947, 0.5]], "relaxed_in": "r²SCAN+rVV10", "starting_structure": "a guess, made by putting other elements into another crystal's structure, and relaxing or resizing it with learned potentials"}, "values": {"band_gap_eV": 3.42, "gap_type": "direct", "valence_top_at": "Γ", "conduction_bottom_at": "Γ", "least_direct_gap_eV": 3.42, "band_gap_with_spin_orbit_eV": 3.12}, "ground_state": {"method": "r²SCAN+rVV10", "program": "our DFT code", "energy_above_hull_meV_per_atom": 7, "band_gap_eV": 1.35, "band_gap_with_spin_orbit_eV": 1.05, "magnetic_order": "ferromagnetic", "kind_of_order_is_decided_in_this_method": false}, "notes_on_the_results": {"notes": ["Both edges belong to the majority spin.", "The gap with spin–orbit coupling is HSE06's, less the 0.30 eV that the coupling takes from the gap in r²SCAN+rVV10 on this structure.", "The remaining notes are on the crystal's structure and ground state.", "The magnetic order is undecided, since the lowest states are too close to rank with confidence.", "The gap depends on the order: in r²SCAN+rVV10 and on the same k-points, another state, with opposed spins and no net moment, has a gap that is 0.08 eV wider."]}, "run_times": {"this_property": ["Our DFT code, HSE06 single point with band energies (14 atoms, 18 k-points, bands at 6 k-points, spin-polarised): 67 s on 32 vCPUs (Intel Xeon)."]}}